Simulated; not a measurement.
{"formula": "KBr", "space_group": "Fm-3m", "property": "the electronic and static permittivities, Born charges and optical vibrations at Γ", "method": {"name": "the dielectric response, starting from the crystal as relaxed in HSE06", "program": "our DFT code", "run_in": "HSE06", "as_run": ["Our DFT code calculated the response to a field and the vibrations at Γ by perturbation theory in HSE06, for the relaxed crystal."], "by_quantity": ["birefringence: HSE06, of the electrons alone, at long wavelengths; in size", "refractive index: HSE06, of the electrons alone, at long wavelengths"], "in_general": "Perturbation theory gives the electronic permittivity and, except in most magnets, the Born charges. Where it can't take the ground state's functional, another stands in. Harmonic vibrations give the ions' part. Against measurements, r²SCAN's electronic permittivity was typically 5% off (HSE06's 2%), at worst 31% high or 66% low, and the top frequency 3%. Across 120 crystals, r²SCAN's static permittivity was typically 4% off below 20, and 21% above. Our DFT code gives the electrons' response and force constants. A repeat uses VASP. Our own scripts take slopes where runs give only forces or Berry phases, impose symmetry and sum rules, find the modes, and apply Gonze and Lee's formulas."}, "notes": ["Our DFT code calculated the response to a field and the vibrations at Γ by perturbation theory in HSE06, for the relaxed crystal."], "values": {"electronic_permittivity": 2.39, "static_permittivity": 5.3, "refractive_index": 1.546, "birefringence": 0, "lowest_optical_vibration_at_Γ_in_cm⁻¹": 105, "highest_vibration_at_Γ_without_the_longitudinal_shift_in_cm⁻¹": 105, "highest_vibration_at_Γ_with_the_longitudinal_shift_in_cm⁻¹": 156}, "structure": {"cell": {"a": 6.664}, "sites": [["K", "4a", 0, 0, 0], ["Br", "4b", 0.5, 0.5, 0.5]], "relaxed_in": "HSE06", "starting_structure": "a measured one from the Crystallography Open Database"}, "notes_on_the_results": {"notes": ["Electronic permittivity ε∞, with the ions held: 2.39. Well below the gap and above the vibrations, the mean gives a refractive index of 1.546.", "Born charges in e, as means over directions: K +1.13, Br −1.13.", "Static permittivity, with the ions free and the cell held: 5.32. The ions' part comes from the vibration at 105 cm⁻¹, whose kinetic energy is 67% K and 33% Br.", "Optical vibrations at Γ, without the longitudinal shift, in cm⁻¹: 105* (×3). Those marked * are infrared-active. With the field that a long polar wave brings, the highest frequency in any direction is 156 cm⁻¹."]}, "run_times": {"this_calculation": ["Our DFT code, HSE06 DFPT Γ-point phonons with their ground state (2 atoms, 5×5×5 k-mesh): 55 s on 16 vCPUs (Intel Xeon).", "Our DFT code, HSE06 single point (2 atoms, 3×3×3 k-mesh): 1 s on 16 vCPUs (Intel Xeon).", "Our DFT code, HSE06 DFPT permittivity and Born charges with their ground state (2 atoms, 3×3×3 k-mesh, 4×4×4 k-mesh for the field's response in a reduced basis, 3×3×3 k-mesh for the exact exchange in that response): 55 s on 16 vCPUs (Intel Xeon).", "Together these used 30 vCPU-minutes."]}}